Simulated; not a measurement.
{"formula": "CaY2O4", "space_group": "Cmcm", "property": "point defect", "of": {"defect": "O vacancy", "site": ["O", "4c", 0, 0.4673, 0.25]}, "method": {"name": "DD-RSH-CAM supercell at one k-point, with the atoms held where r²SCAN left them after a search in PBEsol, and corrected for its size", "program": "VASP 6.6.1, with our DFT code for the band gap and the permittivities, and pydefect 0.10.1 for the correction", "known_error": "Seven anion vacancies' levels were 0.2 eV from measured ones on average."}, "notes": ["In our tests on nine oxides of Zn, Cd or main-group metals, DD-RSH-CAM's gap was always wider than the measured one, by 0.7 eV on average. So this gap may be too wide, and levels may lie nearer one edge or both than is given.", "The remaining notes are on the crystal's structure and ground state.", "The gap in r²SCAN is typically 20 to 30% too narrow, by our tests."], "caution": "Some of these results are doubtful; see the notes after them.", "structure": {"cell": {"a": 3.299, "b": 10.991, "c": 10.884}, "sites": [["Ca", "4c", 0, 0.1122, 0.25], ["Y", "8f", 0, 0.3677, 0.0745], ["O", "4a", 0, 0, 0], ["O", "4c", 0, 0.4673, 0.25], ["O", "8f", 0, 0.2673, 0.6133]], "relaxed_in": "r²SCAN", "starting_structure": "a calculated one from the Materials Project"}, "values": {"host_band_gap_eV": 6.18, "stable_charges": [2, 1, 0], "further_charges_may_be_stable": true, "transition_levels": [{"charges": "+2/+1", "above_valence_band_eV": 3.99, "below_conduction_band_eV": 2.19}, {"charges": "+1/0", "above_valence_band_eV": 5.28, "below_conduction_band_eV": 0.9}]}, "ground_state": {"method": "r²SCAN", "program": "our DFT code", "energy_above_hull_meV_per_atom": 74, "magnetic_order": "none"}, "notes_on_the_results": {"notes": ["Charges from +2 to 0 were calculated, in a supercell of 70 atoms whose images lie 9.9 Å apart. There, at one mean-value k-point, away from Γ, VASP relaxed eight defect structures with PBEsol, and then, with r²SCAN, the best at each charge that the defect held. A relaxation stops, often at its first step in the second functional, once it is predicted to gain under 4 meV more in the first or 8 meV in the second, and that gain is counted. One that runs out of steps may have up to 50 meV left. The size correction (after Kumagai and Oba) uses a static permittivity of 17 to 45 by axis. Of three sites it is on the one that is lowest at a charge of +2, by 0.09 and 0.98 eV in PBEsol. Its other charges were started only there, and on another site its levels may differ.", "VASP then ran DD-RSH-CAM on three of the defect's structures and on the perfect cell, with the atoms held. Those are the states that were stable in r²SCAN or might become so, and the hybrid hasn't tested any other charge. The valence-band top is the perfect cell's highest level, moved by r²SCAN's step from its k-point to the true top, and the gap of 6.2 eV is DD-RSH-CAM's by our DFT code. DD-RSH-CAM's share of exact exchange falls from 100% at short range to 26% at long range, which is the inverse of the crystal's electronic permittivity, and is half way between at 0.3 Å.", "As the Fermi level rises through the gap, the defect's charge goes from +2 to +1, then 0. (+2/+1) lies 3.99 eV above the valence-band top and 2.19 eV below the conduction-band bottom. (+1/0) lies 5.28 eV above the valence-band top and 0.90 eV below the conduction-band bottom. No negative state was found to be stable in the gap.", "Counting from the valence-band top, the study from r²SCAN's energies, in HSE06's gap of 4.7 eV, has (+2/+1) at 3.01 eV; (+1/0) at 4.41 eV. That puts (+2/+1) 1.71 eV and (+1/0) 0.31 eV below HSE06's conduction-band bottom.", "At a charge of +2, its 2 nearest Y (at first 2.20 Å away) move about 0.25 Å outwards, and its 2 nearest Ca (at first 2.29 Å away) move about 0.25 Å outwards. At a charge of +1, with one unpaired electron and 57% of the atoms' spin on two Y, its 2 nearest Y (at first 2.20 Å away) move about 0.1 Å outwards, and its 2 nearest Ca (at first 2.29 Å away) move about 0.15 Å outwards. At a charge of 0, its 2 nearest Y (at first 2.20 Å away) move about 0.05 Å outwards, and its 2 nearest Ca (at first 2.29 Å away) move about 0.05 Å outwards.", "At a charge of +1, DD-RSH-CAM leaves a force of 0.8 eV/Å, net of any in the perfect cell, on an atom, so that state might gain up to some tenths of an eV by relaxing.", "No run was made at a negative charge, since the search stops where PBEsol shows no level of the defect's own for more electrons, so such a state isn't ruled out.", "The remaining notes are on the crystal's structure and ground state.", "Another structure of this formula, one from the Materials Project in space group Fd-3m, lies 17 meV per atom below the crystal."]}, "run_times": {"this_property": ["Our DFT code, r²SCAN DFPT permittivity and Born charges with their ground state (14 atoms, 81 k-points, further k-points of its own for the field's response): 12 s on 16 vCPUs (AMD EPYC).", "Our DFT code, RPA@r²SCAN dielectric matrix at one q-point with its ground state (14 atoms, 5 k-points, 823 empty bands, 150 eV screening cutoff): 19 s on 16 vCPUs (Intel Xeon).", "Our DFT code, DD-RSH-CAM single point (14 atoms, 24 k-points): 35 s on 16 vCPUs (Intel Xeon).", "Our DFT code, r²SCAN single point (14 atoms, 81 k-points): 7 s on 4 vCPUs (AMD EPYC).", "Our DFT code, HSE06 single point (14 atoms, 24 k-points): 10 s on 16 vCPUs (AMD EPYC).", "Our DFT code, r²SCAN single point with band energies (14 atoms, 96 k-points, bands at 4 k-points): 7 s on 4 vCPUs (AMD EPYC).", "Our DFT code, r²SCAN DFPT Γ-point phonons, permittivity and Born charges with their ground state (14 atoms, 81 k-points, further k-points of its own for the field's response): 35 s on 16 vCPUs (AMD EPYC).", "pydefect, finite-size charge corrections, 10 runs: 2 to 3 s each on 4 vCPUs, summing to 24 s.", "Its runs, timed or not, include those on the perfect crystal, and the semilocal search for the defect's structures."]}}